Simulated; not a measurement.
{"formula": "Bi2W2O9", "space_group": "Pbcn", "property": "point defect", "of": {"defect": "O vacancy", "site": ["O", "8d", 0.2498, 0.012, 0.4141]}, "method": {"name": "DD-RSH-CAM supercell at one k-point, with the atoms held where r²SCAN left them after a search in PBEsol, and corrected for its size", "program": "VASP 6.6.1, with our DFT code for the band gap and the permittivities, and pydefect 0.10.1 for the correction", "known_error": "Seven anion vacancies' levels were 0.2 eV from measured ones on average."}, "caution": "Some of these results are doubtful; see the notes after them.", "values": {"host_band_gap_eV": 4.18, "stable_charges": [2, 0], "further_charges_may_be_stable": true, "transition_levels": [{"charges": "+2/0", "above_valence_band_eV": 3.23, "below_conduction_band_eV": 0.95}]}, "structure": {"cell": {"a": 23.836, "b": 5.436, "c": 5.458}, "sites": [["Bi", "8d", 0.1963, 0.2282, 0.1342], ["W", "8d", 0.0764, 0.2543, 0.6666], ["O", "4c", 0, 0.6911, 0.25], ["O", "8d", 0.0655, 0.0424, 0.4254], ["O", "8d", 0.0879, 0.4694, 0.9937], ["O", "8d", 0.1515, 0.1809, 0.7268], ["O", "8d", 0.2498, 0.012, 0.4141]], "relaxed_in": "r²SCAN", "starting_structure": "a measured one from the Crystallography Open Database"}, "ground_state": {"method": "r²SCAN", "program": "our DFT code", "energy_above_hull_meV_per_atom": 0, "magnetic_order": "none"}, "notes_on_the_results": {"notes": ["Charges from +2 to 0 were calculated, in a supercell of 208 atoms whose images lie 10.9 Å apart. There, at one mean-value k-point, away from Γ, VASP relaxed nine defect structures with PBEsol, and then, with r²SCAN, the best at each charge that the defect held. A relaxation stops, often at its first step in the second functional, once it is predicted to gain under 4 meV more in the first or 8 meV in the second, and that gain is counted. One that runs out of steps may have up to 50 meV left. The size correction (after Kumagai and Oba) uses a static permittivity of 31 to 56 by axis. Of three sites it is on the one that is lowest at a charge of +2, by 0.59 and 0.92 eV in PBEsol. Its other charges were started only there, and on another site its levels may differ. Of the nine sites that O has, only three were calculated.", "VASP then ran DD-RSH-CAM on three of the defect's structures and on the perfect cell, with the atoms held. Those are the states that were stable in r²SCAN or might become so, and the hybrid hasn't tested any other charge. The valence-band top is the perfect cell's highest level, moved by r²SCAN's step from its k-point to the true top, and the gap of 4.2 eV is DD-RSH-CAM's by our DFT code. These values leave out spin–orbit coupling, which narrows the ground state's gap by 0.09 eV. DD-RSH-CAM's share of exact exchange falls from 100% at short range to 18% at long range, which is the inverse of the crystal's electronic permittivity, and is half way between at 0.4 Å. Where a band edge is made of d levels whose shell isn't full, DD-RSH-CAM's gap can be far too wide: by 1 to 3 eV in the monoxides from MnO to NiO (Liu et al., 2020, J. Phys.: Condens. Matter 32, 015502). In our tests it is 0.7 eV too wide in TiO₂, whose shell is empty, and in LiCoO₂, whose cobalt has no moment, it is 6.5 eV where HSE06 gives 4.2.", "As the Fermi level rises through the gap, the defect's charge goes from +2 to 0. (+2/0) lies 3.23 eV above the valence-band top and 0.95 eV below the conduction-band bottom. It takes more than one electron at once (negative U), and there the charge +1 lies 0.28 eV higher. No negative state was found to be stable in the gap.", "Counting from the valence-band top, the study from r²SCAN's energies, in HSE06's gap of 3.6 eV, has (+2/0) at 2.81 eV. That puts (+2/0) 0.76 eV below HSE06's conduction-band bottom.", "At a charge of +2, its 4 nearest Bi (at first 2.18 to 2.52 Å away) move by 0.2 to 0.4 Å outwards. At a charge of 0, its 4 nearest Bi (at first 2.18 to 2.52 Å away) move by up to 0.2 Å outwards and 0.2 Å inwards.", "No run was made at a negative charge, since the search stops where PBEsol shows no level of the defect's own for more electrons, so such a state isn't ruled out.", "The remaining notes are on the crystal's structure and ground state.", "The crystal's relaxation began in space group Pna2_1 with 52 atoms in the primitive cell, and ended within 0.03 Å of the higher symmetry of space group Pbcn.", "Without spin–orbit coupling, a wide gap in r²SCAN of an oxide of Bi is typically within about 10% of the measured edge of absorption."]}, "run_times": {"this_property": ["Our DFT code, r²SCAN DFPT permittivity and Born charges with their ground state (52 atoms, 24 k-points, further k-points of its own for the field's response): 2.2 min on 16 vCPUs (AMD EPYC).", "Our DFT code, RPA@r²SCAN dielectric matrix at one q-point with its ground state (52 atoms, 2 k-points, 2,950 empty bands, 100 eV screening cutoff): 4.1 min on 16 vCPUs (AMD EPYC).", "Our DFT code, DD-RSH-CAM single point (52 atoms, 18 k-points): 6.0 min on 32 vCPUs (AMD EPYC).", "Our DFT code, DD-RSH-CAM's screened stand-in single point with band energies (52 atoms, 18 k-points, bands at 4 k-points): 9.3 min on 32 vCPUs (AMD EPYC).", "Our DFT code, r²SCAN single point (52 atoms, 18 k-points): 45 s on 4 vCPUs (AMD EPYC).", "Our DFT code, r²SCAN single point (52 atoms, 50 k-points): 35 s on 16 vCPUs (AMD EPYC).", "Our DFT code, HSE06 single point with band energies (52 atoms, 18 k-points, bands at 4 k-points): 6.8 min on 32 vCPUs (AMD EPYC).", "Our DFT code, r²SCAN single point with band energies (52 atoms, 30 k-points, bands at 4 k-points): 36 s on 16 vCPUs (AMD EPYC).", "Our DFT code, r²SCAN DFPT Γ-point phonons, permittivity and Born charges with their ground state (52 atoms, 24 k-points, further k-points of its own for the field's response): 12 min on 16 vCPUs (AMD EPYC).", "pydefect, finite-size charge corrections, 13 runs: 3 to 8 s each on 4 vCPUs, summing to 64 s.", "Its runs, timed or not, include those on the perfect crystal, and the semilocal search for the defect's structures."]}}